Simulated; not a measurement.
{"material": "amorphous SiO₂/largely crystalline HfO₂ with an oxide layer of 75% Ge and 25% Nb", "family": "dipole layers between amorphous silica and largely crystalline hafnia", "design": {"dopant": "Nb", "codopant": "Ge", "share": 75}, "added_cations_1e14_per_cm2": {"Ge": 5.44, "Nb": 1.81}, "method": "Learned potentials made this structure. NEP89 quenched the two films, and PET-MAD relaxed them, and then, with every mass set to 25 u, melted the middle of the stack at 5000 K, held it at 3200 K for 4.5 ps, cooled it to 1400 K in 9 ps and then to 100 K, and relaxed it. r²SCAN at 500 eV (PAW, Γ point, dipole correction) then relaxed it for up to 12 steps, towards 0.12 eV/Å. Atoms tagged 0 stayed where the potentials put them, and those tagged 2 moved as one body. The undoped stacks' and crystalline oxides' values were calculated beforehand in the DFT code, with the same PAW files. A threshold shift is the vacuum step of a blank, which is the same stack with a layer of HfO₂, less this stack's.", "check_against_measurements": "This method missed its check: for six elements, differences between mean shifts were 0.32 V off, where 0.25 was allowed and predicting no change gives 0.44. That supports a large change's direction, and not its size. The other quantities are unchecked. No measured shift was compared for Ge. No measured shift was compared for Nb.", "limits": "There is no silicon channel, gate metal or fixed charge, and the layer was put at the interface by hand. The potentials have no explicit long-range electrostatics. PET-MAD's energies favour large dipoles more than r²SCAN's do, so it probably exaggerates differences between layers. The slab's free faces can set its gap. The melt's height is fixed by an assumed volume for each oxide, which the added thickness mostly repeats.", "note": "This is one small glass. Its step scatters from glass to glass by 0.6 to 1.2 V, depending on the layer, so only the mean of many is a prediction. A state's shares are as the DFT code divides it among the atoms, and another division would give other shares.", "zero_of_the_shifts": "The blank only adds HfO₂ to HfO₂, which should shift nothing, yet its vacuum step lies 0.26 ± 0.05 V from that of the stack with no layer, for an unknown cause. So the zero of these shifts is unsure by about that much, and those from the blank were mostly more negative than the measured ones. This layer's mean shift is negative from the blank and positive from the stack with no layer, so the calculation doesn't show which way it moves a threshold.", "threshold_shift_of_all_cells_V": {"mean": -0.084, "standard_error": 0.078, "cells": 128, "mean_from_the_stack_with_no_layer": 0.18}, "r2SCAN": {"vacuum_step_hafnia_less_silica_eV": -1.555, "slab_gap_eV": 3.353, "highest_filled_state_shares": {"O": 0.95, "Si": 0.0, "Hf": 0.02, "Ge": 0.01, "Nb": 0.02}, "lowest_empty_state_shares": {"O": 0.33, "Si": 0.0, "Hf": 0.04, "Ge": 0.02, "Nb": 0.61}, "threshold_shift_V": 0.41, "largest_force_left_eV_per_angstrom": 0.071, "dopants": {"Ge": {"effective_coordination_number": 4.2, "oxygen_bond_angstrom": 1.768, "share_of_its_oxygens_on_Si": 0.24, "share_of_its_oxygens_on_Hf": 0.62}, "Nb": {"effective_coordination_number": 5.25, "oxygen_bond_angstrom": 1.964, "share_of_its_oxygens_on_Si": 0.0, "share_of_its_oxygens_on_Hf": 0.8}}, "Si_O_Si_bridges": 44, "oxygens_on_one_Si": 8, "O_O_bonds": 0}, "structure_from_the_learned_potentials": {"cell_angstrom": [10.5, 10.5, 29.0], "elements": "O O O O O O O O O Si O O Si Si O Si Si Si O O O O O O O Si O O O O O Si O O O O O O O O O O Si Si Si O Si O O O Si O O O Si Si O O Si Si Si O Si O Si Si O O Si O Si Si O Hf O O Hf Hf Hf O O Hf Hf O O O O Hf O O O O Hf Hf Hf Hf Hf O O O O Hf Hf O O O Hf O Hf O O O Hf Hf O O Hf O O Hf O Hf O O O Hf Hf O O O O O O Hf O O O O O O O O O O O O O Ge O O Ge Ge Nb Nb O O O O O O O O O Ge Ge O O Ge O", "tags": "0110111011010100010100100010011100100001110011011111110100010000010011112111221212211112112211111122211222221222112122222212122111112212221211111111111111111111111111111", "positions_angstrom": [[2.528, 2.356, 7.672], [2.914, 8.248, 10.667], [9.142, 0.596, 10.407], [9.384, 2.866, 5.4], [3.087, 2.964, 11.339], [1.045, 2.262, 10.019], [9.146, 8.248, 14.603], [5.701, 1.542, 8.058], [5.146, 1.774, 10.474], [1.633, 8.021, 9.777], [9.777, 0.232, 5.669], [0.775, 6.827, 10.436], [1.121, 2.605, 8.446], [8.244, 1.721, 11.152], [4.651, 5.591, 5.13], [5.046, 5.304, 8.284], [5.757, 1.38, 6.445], [9.747, 9.766, 9.714], [10.267, 6.33, 7.485], [9.276, 2.585, 12.096], [6.161, 8.542, 7.787], [0.676, 4.146, 8.29], [4.318, 8.361, 12.79], [8.3, 8.687, 6.118], [2.06, 7.514, 8.27], [2.782, 2.344, 6.054], [3.56, 0.156, 11.616], [6.246, 7.569, 5.344], [6.214, 5.723, 7.252], [9.08, 8.614, 10.604], [0.838, 9.448, 9.797], [10.3, 5.673, 10.971], [2.756, 3.814, 5.366], [6.211, 10.37, 5.97], [7.519, 2.506, 9.929], [10.495, 1.789, 7.605], [9.468, 9.701, 8.124], [2.093, 6.323, 5.961], [4.251, 1.66, 5.832], [5.297, 9.041, 10.298], [9.13, 6.354, 11.898], [7.102, 7.18, 10.1], [6.706, 8.83, 6.29], [8.045, 3.649, 5.986], [4.061, 9.109, 11.385], [6.456, 1.445, 14.913], [3.29, 5.213, 5.948], [7.358, 8.131, 12.598], [1.498, 8.661, 13.877], [4.807, 6.654, 9.143], [4.073, 1.7, 11.643], [5.54, 4.024, 9.123], [7.151, 1.33, 12.308], [0.765, 4.486, 11.532], [1.117, 7.121, 6.999], [6.316, 2.133, 13.476], [1.428, 1.684, 5.405], [7.371, 4.934, 5.158], [9.78, 4.975, 8.251], [1.475, 3.022, 11.406], [6.162, 5.963, 5.647], [6.855, 2.518, 6.009], [9.676, 9.382, 6.553], [8.59, 4.231, 7.426], [10.389, 1.69, 5.973], [5.862, 7.894, 9.289], [3.717, 4.89, 7.478], [0.492, 8.458, 6.308], [7.5, 8.154, 14.202], [9.337, 5.145, 9.769], [5.992, 2.492, 9.344], [8.138, 7.533, 11.299], [3.576, 9.105, 23.87], [5.054, 6.796, 19.824], [0.395, 2.9, 20.045], [3.807, 9.558, 15.376], [1.827, 2.704, 23.44], [1.828, 7.953, 23.438], [7.042, 4.195, 18.448], [7.079, 6.664, 23.806], [0.6, 1.536, 17.927], [3.576, 5.289, 22.34], [5.327, 7.952, 23.438], [10.097, 2.37, 15.031], [1.265, 2.148, 12.767], [3.559, 5.318, 20.239], [5.281, 2.978, 18.529], [0.081, 0.039, 22.339], [0.861, 4.302, 17.552], [10.469, 5.471, 20.261], [0.075, 3.854, 23.864], [5.326, 9.419, 22.05], [1.623, 4.562, 19.506], [5.576, 1.317, 19.732], [7.433, 9.391, 18.516], [3.283, 7.936, 14.431], [9.056, 6.632, 16.222], [0.217, 10.174, 15.937], [0.078, 6.665, 23.806], [3.578, 1.414, 23.812], [1.828, 4.168, 22.048], [5.306, 0.139, 15.885], [1.778, 1.229, 19.678], [8.83, 9.423, 22.046], [1.829, 1.442, 21.858], [8.83, 6.694, 21.852], [8.827, 2.702, 23.433], [0.078, 9.106, 23.864], [9.223, 1.815, 19.68], [7.074, 3.853, 23.859], [5.324, 1.44, 21.852], [7.078, 1.413, 23.803], [8.805, 6.706, 19.742], [1.677, 7.965, 19.739], [5.327, 6.691, 21.855], [5.995, 4.239, 16.444], [5.326, 2.703, 23.433], [8.827, 4.171, 22.045], [8.833, 1.443, 21.85], [0.077, 5.288, 22.338], [1.83, 6.69, 21.855], [7.078, 0.037, 22.337], [0.051, 0.347, 20.327], [3.577, 3.856, 23.866], [9.874, 0.069, 13.358], [7.076, 5.288, 22.338], [3.577, 0.038, 22.344], [10.149, 8.109, 19.676], [8.252, 8.117, 17.29], [7.509, 6.566, 14.776], [5.571, 5.974, 18.056], [8.744, 2.997, 17.881], [1.83, 9.417, 22.046], [8.829, 7.955, 23.434], [6.961, 7.863, 19.716], [3.577, 6.663, 23.81], [0.078, 1.414, 23.81], [5.325, 4.17, 22.044], [2.745, 2.879, 18.9], [7.078, 9.104, 23.863], [7.048, 5.327, 20.162], [8.63, 5.619, 18.006], [3.686, 0.57, 20.14], [1.572, 9.697, 18.572], [3.518, 7.08, 16.538], [6.739, 3.73, 13.542], [1.849, 6.411, 18.562], [4.687, 5.709, 16.525], [5.895, 0.037, 17.89], [3.356, 4.509, 16.827], [3.841, 2.945, 17.495], [0.042, 9.346, 14.432], [1.647, 6.013, 16.456], [9.874, 3.587, 16.432], [3.93, 1.569, 16.521], [0.417, 7.418, 16.607], [7.288, 2.62, 19.815], [0.016, 5.221, 15.543], [5.12, 5.876, 14.805], [4.748, 2.003, 13.078], [8.317, 4.476, 15.71], [6.572, 9.143, 15.024], [2.189, 6.171, 14.708], [10.191, 1.78, 13.371], [6.681, 4.853, 14.879], [9.028, 0.114, 18.274], [3.688, 8.155, 19.845], [0.196, 10.36, 17.626], [7.094, 0.095, 20.219]]}, "structure_after_r2SCAN": {"cell_angstrom": [10.5, 10.5, 29.0], "elements": "O O O O O O O O O Si O O Si Si O Si Si Si O O O O O O O Si O O O O O Si O O O O O O O O O O Si Si Si O Si O O O Si O O O Si Si O O Si Si Si O Si O Si Si O O Si O Si Si O Hf O O Hf Hf Hf O O Hf Hf O O O O Hf O O O O Hf Hf Hf Hf Hf O O O O Hf Hf O O O Hf O Hf O O O Hf Hf O O Hf O O Hf O Hf O O O Hf Hf O O O O O O Hf O O O O O O O O O O O O O Ge O O Ge Ge Nb Nb O O O O O O O O O Ge Ge O O Ge O", "tags": "0110111011010100010100100010011100100001110011011111110100010000010011112111221212211112112211111122211222221222112122222212122111112212221211111111111111111111111111111", "positions_angstrom": [[2.528, 2.356, 7.672], [2.923, 8.208, 10.666], [9.227, 0.634, 10.33], [9.384, 2.866, 5.4], [3.111, 2.993, 11.376], [1.086, 2.267, 10.016], [9.228, 8.204, 14.596], [5.701, 1.542, 8.058], [5.14, 1.799, 10.462], [1.641, 8.002, 9.774], [9.777, 0.232, 5.669], [0.769, 6.817, 10.427], [1.121, 2.605, 8.446], [8.26, 1.684, 11.077], [4.651, 5.591, 5.13], [5.046, 5.304, 8.284], [5.757, 1.38, 6.445], [9.777, 9.762, 9.701], [10.267, 6.33, 7.485], [9.244, 2.537, 12.079], [6.161, 8.542, 7.787], [0.676, 4.146, 8.29], [4.436, 8.379, 12.682], [8.3, 8.687, 6.118], [2.06, 7.514, 8.27], [2.782, 2.344, 6.054], [3.508, 0.155, 11.524], [6.246, 7.569, 5.344], [6.214, 5.723, 7.252], [9.082, 8.656, 10.626], [0.859, 9.432, 9.79], [10.29, 5.673, 10.97], [2.756, 3.814, 5.366], [6.211, 10.37, 5.97], [7.528, 2.499, 9.886], [10.495, 1.789, 7.605], [9.468, 9.701, 8.124], [2.093, 6.323, 5.961], [4.251, 1.66, 5.832], [5.277, 9.093, 10.208], [9.13, 6.375, 11.896], [7.097, 7.221, 10.122], [6.706, 8.83, 6.29], [8.045, 3.649, 5.986], [4.067, 9.13, 11.304], [6.575, 1.219, 14.762], [3.29, 5.213, 5.948], [7.391, 8.16, 12.634], [1.519, 8.464, 13.584], [4.819, 6.651, 9.151], [4.059, 1.685, 11.615], [5.546, 4.031, 9.123], [7.167, 1.149, 12.164], [0.748, 4.48, 11.531], [1.117, 7.121, 6.999], [6.371, 1.951, 13.355], [1.428, 1.684, 5.405], [7.371, 4.934, 5.158], [9.78, 4.975, 8.251], [1.498, 3.037, 11.398], [6.162, 5.963, 5.647], [6.855, 2.518, 6.009], [9.676, 9.382, 6.553], [8.59, 4.231, 7.426], [10.389, 1.69, 5.973], [5.864, 7.9, 9.275], [3.717, 4.89, 7.478], [0.492, 8.458, 6.308], [7.586, 8.052, 14.227], [9.328, 5.151, 9.767], [5.993, 2.499, 9.332], [8.143, 7.567, 11.31], [3.757, 8.974, 23.579], [5.243, 6.689, 19.546], [0.528, 2.76, 19.775], [3.813, 9.474, 15.185], [2.008, 2.573, 23.149], [2.008, 7.822, 23.147], [7.214, 4.029, 18.213], [7.26, 6.533, 23.516], [0.695, 1.424, 17.67], [3.757, 5.158, 22.049], [5.508, 7.821, 23.148], [10.15, 2.15, 14.942], [1.274, 2.113, 12.717], [3.752, 5.198, 19.951], [5.42, 2.87, 18.338], [0.261, -0.091, 22.048], [1.076, 4.122, 17.288], [10.64, 5.335, 19.972], [0.256, 3.724, 23.573], [5.506, 9.289, 21.76], [1.786, 4.44, 19.257], [5.742, 1.171, 19.456], [7.548, 9.233, 18.24], [3.321, 7.856, 14.226], [9.277, 6.425, 16.015], [0.582, 10.042, 15.689], [0.259, 6.534, 23.515], [3.759, 1.284, 23.522], [2.008, 4.038, 21.757], [5.324, 0.011, 15.738], [1.938, 1.097, 19.405], [9.01, 9.292, 21.756], [2.01, 1.311, 21.567], [9.011, 6.563, 21.561], [9.008, 2.571, 23.142], [0.259, 8.976, 23.573], [9.373, 1.646, 19.415], [7.255, 3.722, 23.568], [5.504, 1.31, 21.561], [7.259, 1.282, 23.512], [8.996, 6.616, 19.378], [1.887, 7.835, 19.476], [5.508, 6.56, 21.564], [6.156, 4.072, 16.262], [5.506, 2.572, 23.142], [9.007, 4.041, 21.754], [9.013, 1.313, 21.56], [0.257, 5.157, 22.047], [2.01, 6.56, 21.564], [7.258, -0.094, 22.046], [0.209, 0.201, 20.033], [3.758, 3.725, 23.575], [9.927, -0.056, 13.186], [7.257, 5.158, 22.047], [3.758, -0.093, 22.053], [10.403, 7.965, 19.564], [8.622, 7.742, 17.432], [7.648, 6.451, 14.7], [5.802, 5.961, 17.742], [8.808, 2.749, 17.614], [2.011, 9.286, 21.755], [9.009, 7.824, 23.144], [7.102, 7.783, 19.515], [3.758, 6.533, 23.519], [0.258, 1.283, 23.519], [5.505, 4.039, 21.753], [2.894, 2.752, 18.662], [7.258, 8.974, 23.572], [7.247, 5.232, 19.857], [8.942, 5.288, 17.738], [3.846, 0.446, 19.872], [1.751, 9.59, 18.313], [3.685, 6.986, 16.244], [6.829, 3.526, 13.376], [2.023, 6.274, 18.289], [4.872, 5.638, 16.263], [5.97, -0.106, 17.697], [3.554, 4.442, 16.633], [4.004, 2.872, 17.282], [0.145, 9.23, 14.236], [1.826, 5.822, 16.188], [10.018, 3.413, 16.297], [4.036, 1.498, 16.305], [0.635, 7.266, 16.314], [7.436, 2.488, 19.593], [0.184, 5.037, 15.315], [5.316, 5.671, 14.55], [4.778, 1.857, 13.053], [8.501, 4.313, 15.432], [6.692, 8.931, 15.214], [2.375, 5.981, 14.442], [10.208, 1.66, 13.259], [6.852, 4.662, 14.703], [9.178, -0.1, 17.95], [3.904, 8.057, 19.581], [0.364, 10.227, 17.368], [7.323, -0.032, 19.901]]}, "run_times": ["melt and quench of 2 cells with the learned potential PET-MAD, 64 runs (169 atoms): 3,325 to 6,371 s each on 4 vCPUs (AMD EPYC, Intel Xeon).", "r²SCAN relaxation, 128 runs (169 atoms): 109 to 1,990 s each on 16 vCPUs (AMD EPYC, Intel Xeon).", "HSE06 single point, 4 runs (169 atoms): 419 to 728 s each on 16 vCPUs (AMD EPYC, Intel Xeon)."]}